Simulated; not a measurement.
{"formula": "Mn2Sb2O7", "space_group": "Fd-3m", "property": "magnetic ground state among collinear orders", "method": {"name": "r²SCAN+U (U = 1.7 eV on Mn)", "program": "dft", "known_error": "On oxides and halides with a U in our tests, it told rightly whether a magnet has a net moment or is an antiferromagnet in 158 of 184, missed measured ordered moments by 0.3 μB on average, and gave an order to 10 of 11 that really have none. Its competing phases and elements may have used one too. Put on one zero, their energies agreed within 0.13 meV per atom in nine of ten, but about one magnetic run in fifty ended in another state."}, "notes": ["The moments are spins alone, and a site's is that within a sphere whose radius is about 0.4 of its atom's shortest bond.", "The values with spin–orbit coupling rest on a further run, with no atom moved and the spins started along c. All the others leave it out.", "A real form can lie above another if it is made at high pressure or temperature. DFT can also misrank two forms, as r²SCAN puts rutile above anatase, and hcp Co above bcc.", "In our tests on oxides of divalent Mn or Ni, the gap in r²SCAN with a U was mostly too narrow, by up to 1.8 eV."], "caution": "Some of these results are doubtful; see the notes after them.", "structure": {"origin_choice": 2, "cell": {"a": 10.164}, "sites": [["Mn", "16c", 0, 0, 0], ["Sb", "16d", 0.5, 0.5, 0.5], ["O", "8a", 0.125, 0.125, 0.125], ["O", "48f", 0.4235, 0.125, 0.125]], "relaxed_in": "r²SCAN+U (U = 1.7 eV on Mn)", "starting_structure": "a calculated one from the Materials Project"}, "values": {"magnetic_order": "antiferromagnetic", "kind_of_order_is_decided_in_this_method": true, "net_moment_μB_per_formula_unit": 0.0, "site_moments_μB": {"Mn": [4.31, -4.31]}, "with_spin_orbit": {"sizes_of_spin_moments_μB": {"Mn": 4.31}}, "without_it_on_the_same_k_points": {"sizes_of_spin_moments_μB": {"Mn": 4.31}}, "list_of_orders": [{"order": "the ground state's order (spins opposed in 2/3 of the Mn–Mn pairs at 3.59 Å and 1/3 at 6.22 Å)", "energy_meV_per_magnetic_atom": -5.4}, {"order": "spins opposed in 2/3 of the Mn–Mn pairs at 3.59 Å and 2/3 at 6.22 Å", "energy_meV_per_magnetic_atom": -4.7}, {"order": "spins opposed in half of the Mn–Mn pairs at 3.59 Å and half at 6.22 Å", "energy_meV_per_magnetic_atom": -3.5}, {"order": "spins opposed in 1/3 of the Mn–Mn pairs at 3.59 Å and 2/3 at 6.22 Å", "energy_meV_per_magnetic_atom": -3.2}, {"order": "parallel spins", "energy_meV_per_magnetic_atom": 0}]}, "measured": ["Measurements find no magnetic order, down to 37 mK, by neutron diffraction, on a powder (though the spins freeze into a glass below 5.5 K; Peets et al., arXiv:1611.02811, 2016)."], "ground_state": {"method": "r²SCAN+U", "program": "dft", "energy_above_hull_meV_per_atom": 33}, "notes_on_the_results": {"notes": ["By their coarse meshes of k-points, the list's energies can be several meV off.", "Another structure of this formula, a measured one (COD 8104321) in space group P3_121, lies 12 meV per atom below the crystal.", "Spins are opposed in 2/3 of the Mn–Mn pairs at 3.59 Å.", "This is the lowest state found from five collinear starts. The list's distances and energies, per Mn, are from rougher runs with fewer k-points, on the structure relaxed from parallel spins. With the full k-points, and relaxed only where that promised a gain, this state lies 5.4 meV per Mn below parallel spins. Relaxing this order promised next to no gain, so its structure is the one to which the parallel start relaxed."]}}